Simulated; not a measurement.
{"material": "amorphous Si oxynitride with 17% N", "nominal_atomic_percent": {"N": 11.02, "O": 53.81, "Si": 35.17}, "how_its_cells_were_made": "The learned potential PET-MAD-S 1.6 cooled 6 melts of about 100 atoms (starting temperature 3800 to 4500 K) at 84 to 99 K/ps, with its pressure corrected to DFT's, to 45% of their starting temperature, and then to 300 K in a few ps. VASP, in r²SCAN+rVV10 without spin, then relaxed each glass's atoms and volume at 0 K. Springs kept the hot anions from pairing. So fast a quench leaves more disorder than a real glass has, and the composition may really crystallise or unmix.", "cell": "Number 6 of 6. One cell's values scatter about the glass's.", "atoms_in_the_cell": {"N": 10, "O": 53, "Si": 34}, "structure": {"method": "A learned potential's quench, last relaxed in r²SCAN+rVV10 by our DFT code.", "cubic_cell_side_angstrom": 10.719, "positions_angstrom": {"N": [[4.6, 0.4, 6.99], [8.73, 9.88, 3.55], [6.49, 3.19, 0.3], [7.67, 9.74, 6.23], [0.63, 7.25, 8.13], [0.88, 10.55, 2.78], [9.21, 2.91, 0.38], [8.19, 9.48, 9.05], [9.63, 2.6, 6.6], [10.23, 0.07, 5.19]], "O": [[5.23, 1.67, 9.39], [0.46, 2.42, 9.17], [7.76, 3.6, 8.5], [1.54, 8.5, 4.55], [10.28, 0.01, 7.74], [8.56, 6.91, 8.05], [4.55, 2.75, 5.69], [1.28, 6.03, 3.64], [5.13, 2.92, 2.62], [6.06, 9.4, 2.94], [5.5, 0.65, 4.48], [0.63, 3.76, 4.78], [4.9, 9.0, 5.39], [6.03, 5.93, 2.86], [10.44, 4.23, 2.4], [6.87, 2.02, 6.42], [3.74, 3.01, 0.53], [3.7, 6.12, 1.62], [1.35, 9.15, 9.83], [9.74, 8.09, 5.92], [1.98, 8.19, 2.04], [3.69, 7.17, 3.96], [3.35, 6.39, 8.42], [4.09, 4.77, 4.09], [7.04, 1.02, 2.1], [6.14, 6.13, 8.5], [6.55, 4.39, 4.88], [7.22, 7.49, 10.34], [3.07, 8.64, 7.23], [2.91, 1.59, 2.66], [1.5, 6.69, 0.0], [1.34, 1.51, 6.72], [8.19, 5.24, 10.2], [4.64, 4.24, 9.18], [1.22, 4.0, 7.32], [8.18, 1.27, 8.51], [0.88, 1.91, 0.99], [3.62, 8.28, 0.08], [9.84, 7.96, 10.51], [2.67, 10.7, 0.75], [9.93, 0.42, 10.31], [2.31, 3.96, 2.54], [3.59, 10.35, 9.15], [9.67, 1.74, 2.91], [5.7, 8.82, 7.91], [8.62, 5.88, 3.81], [2.99, 2.2, 8.5], [2.13, 6.46, 6.07], [4.71, 5.15, 6.63], [7.75, 3.55, 2.61], [3.48, 9.9, 3.39], [7.95, 9.54, 1.05], [9.99, 5.45, 6.45]], "Si": [[1.0, 4.47, 3.36], [4.42, 6.02, 3.09], [10.53, 1.04, 6.49], [10.5, 1.93, 10.54], [9.93, 6.95, 7.08], [7.93, 3.65, 10.16], [2.16, 7.01, 4.56], [2.71, 7.24, 0.95], [4.99, 3.06, 10.2], [9.02, 9.49, 5.3], [1.98, 9.3, 3.21], [1.79, 0.84, 1.78], [6.54, 2.55, 1.9], [5.45, 1.42, 5.9], [10.68, 4.01, 6.25], [2.29, 7.21, 7.5], [9.2, 0.1, 8.9], [4.69, 5.5, 8.19], [5.0, 4.25, 5.33], [4.96, 9.89, 4.04], [8.34, 8.62, 10.53], [4.07, 1.0, 8.49], [0.57, 7.72, 9.81], [10.08, 0.26, 3.51], [7.54, 6.36, 9.23], [3.54, 2.97, 2.14], [2.81, 9.61, 10.32], [8.1, 2.44, 7.4], [4.5, 9.37, 6.9], [1.53, 2.55, 7.96], [7.44, 10.13, 2.46], [9.34, 3.11, 2.11], [7.24, 9.22, 7.68], [7.28, 5.19, 3.65]]}}, "density": {"method": "The volume that VASP's r²SCAN+rVV10 gave after the learned potential's quench.", "known_error": "It was 4% from the measured density (root mean square) in 45 oxide glasses and dense films.", "g_per_cm3": 2.62}, "thermal_conductivity": {"method": "Calculated by the harmonic theory of Allen and Feldman, in r²SCAN+rVV10 without spin, by our plane-wave PAW DFT code. That relaxed the cell's atoms again at its volume, to 0.003 eV/Å, and found its force constants by perturbation theory, at 500 eV and Γ. They were interpolated to 4×4×4 wavevectors, with the long-ranged forces of the Born charges. A mode's diffusivity sums its couplings to the others by the heat flux, and we gave that sum's delta function a Gaussian's standard deviation of 1.6 meV, which is four spacings of the lower half of the modes. The modes have Bose–Einstein statistics, and the structure is frozen at every temperature. Anharmonicity, the long free paths of sound waves, any electrons' heat and a film's interfaces are left out.", "known_error": "It usually reads low, and it failed its check on films. For about 55 bulk oxide glasses at room temperature, it gave a median 0.8 of the measured value, and 0.65 to 1.1 for eight in ten. About a quarter of those were measured as diffusivities, which we multiplied by our own heat capacities. For 19 oxide and nitride films the median was 0.8 too, but that range was 0.5 to 1.6, and it predicted the changes between one laboratory's films no better than assuming none. In–Zn and In–Ga–Zn oxides read 0.45 to 0.75, and no oxide of Hf or Zr could be checked. Other temperatures are nearly unchecked, and the cold values can be much lower still, as Si₃N₄'s was at 100 K.", "at_300_k_w_per_m_k": 1.08, "along_x_y_and_z_at_300_k_w_per_m_k": [1.01, 1.05, 1.19], "by_temperature_w_per_m_k": {"100 K": 0.478, "150 K": 0.707, "200 K": 0.872, "250 K": 0.993, "300 K": 1.08, "400 K": 1.21, "500 K": 1.29, "600 K": 1.34}}, "dielectric_response": {"method": "Perturbation theory in r²SCAN+rVV10 by our DFT code, on a shifted 2×2×2 mesh, with the ions' part from the harmonic modes at Γ. One soft mode can dominate that part in a cell.", "known_error": "These weren't themselves checked against measurements. In 356 oxide cells both constants were a median 2% above those of a method in VASP, whose static constant erred by about 25% against measured oxides. That one was 1.6 to 1.8 times too high for five of nine films with much La or Zr, and only 0.4 to 0.6 of the four highest measured constants, those of Nb₂O₅, SrTa₂O₆, LaLuO₃ and a bismuth borate.", "electronic_dielectric_constant": 2.59, "static_dielectric_constant": 5.21, "mean_born_charges_e": {"N": -2.04, "O": -1.72, "Si": 3.27}}, "run_times": ["r²SCAN+rVV10 relaxation, perturbation theory with a field and Allen–Feldman sums in our DFT code (97 atoms): 367 s on 16 vCPUs (AMD EPYC)."]}